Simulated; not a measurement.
{"formula": "MnInAlTe4", "space_group": "I-4", "property": "dielectric response", "method": {"name": "r²SCAN+rVV10 finite displacements for the vibrations and the Born charges, by forces and Berry phases, and PBEsol+U (U = 3.9 eV on Mn) perturbation theory for the electronic permittivity, at 0 K, in its magnetic order and averaged over that order's domains", "program": "dft", "known_error": "In our tests on magnetic insulators, nearly all with a U, PBEsol's electronic permittivity on its own structures was typically 17% above the measured one (17 crystals, whose mean errors ran from 5 to 40%), and in CrN, where it stood in as it does here, both permittivities were about 35% above those of one measured film."}, "notes": ["The indices and the reflectance, at normal incidence, hold well below the gap and above the vibrations, and the polarisability is by Clausius and Mossotti's relation. A single permittivity is a mean over directions, and the single index and the reflectance follow from the mean electronic permittivity. The principal indices are listed lowest first, and the birefringence is their spread.", "Tensors have x along a and y in the plane of a and b, and a Born tensor is that of the atom at its site's listed position, with a row for each direction of the field.", "The listed frequencies are harmonic, at Γ and transverse, with each degenerate set given once. Stability away from Γ wasn't calculated.", "The static permittivity is for a cell that keeps its shape, so it leaves out any part from a piezoelectric strain.", "The values leave out spin–orbit coupling.", "The remaining notes are on the crystal's structure and ground state.", "Without a U, the gap in r²SCAN+rVV10 of a compound with moments on an open d shell can be several times too narrow.", "With spin–orbit coupling a gap in r²SCAN+rVV10 is usually too narrow, so it needn't be nearer the real one than the gap without.", "r²SCAN+rVV10 can choose the wrong magnetic order, or give one to a crystal that really has none."], "caution": "Some of these results are doubtful; see the notes after them.", "values": {"static_permittivity": 11.0, "electronic_permittivity": 8.44, "ionic_permittivity": 2.52, "refractive_index": 2.91, "principal_refractive_indices": [2.895, 2.895, 2.928], "birefringence": 0.033, "reflectance_below_the_gap": 0.238, "electronic_polarisability_Å3_per_formula_unit": 39.5, "static_permittivity_tensor": [[10.8, 0, 0], [0, 10.8, 0], [0, 0, 11.3]], "electronic_permittivity_tensor": [[8.38, 0, 0], [0, 8.38, 0], [0, 0, 8.57]], "born_charges_e": [{"site": "Mn", "mean": 1.82, "tensor": [[1.91, 0.31, 0], [-0.31, 1.91, 0], [0, 0, 1.64]]}, {"site": "In", "mean": 2.72, "tensor": [[2.76, -0.37, 0], [0.37, 2.76, 0], [0, 0, 2.65]]}, {"site": "Al", "mean": 2.43, "tensor": [[2.27, 0.4, 0], [-0.4, 2.27, 0], [0, 0, 2.75]]}, {"site": "Te", "mean": -1.74, "tensor": [[-1.62, -0.49, 0.51], [-0.32, -1.85, -0.33], [0.54, -0.4, -1.76]]}], "infrared_active_frequencies_cm-1": [53, 64, 72, 90, 164, 174, 182, 200, 270, 314], "permittivity_that_each_adds": [0.29, 0.15, 0.11, 0.03, 0.37, 0.25, 0.52, 0.21, 0.26, 0.34], "other_optical_frequencies_cm-1": [97, 124, 140], "highest_polar_longitudinal_frequency_cm-1": 324}, "structure": {"cell": {"a": 6.228, "c": 11.97}, "sites": [["Mn", "2a", 0, 0, 0], ["In", "2b", 0, 0, 0.5], ["Al", "2c", 0, 0.5, 0.25], ["Te", "8g", 0.2363, 0.2533, 0.8603]], "relaxed_in": "r²SCAN+rVV10", "starting_structure": "a calculated one, made by putting other elements into a structure from the Materials Project or the Crystallography Open Database and relaxing it with the learned potential PET-OMat"}, "ground_state": {"method": "r²SCAN+rVV10", "program": "dft", "energy_above_hull_meV_per_atom": 0, "magnetic_order": "antiferromagnetic"}, "notes_on_the_results": {"notes": ["Those differ slightly, which adds to the error of any difference between the runs, and can by itself fail a check.", "Perturbation theory here doesn't take r²SCAN with spin, so the electronic permittivity is PBEsol+U's, on the same structure. HSE06 gave no electronic permittivity. The response to a field didn't converge with the k-points of our usual mesh, and no finer one was run. So PBEsol stood in for HSE06, with a U of 3.9 eV on Mn. In our tests PBEsol+U's value was 8 to 34% above HSE06's in seven magnets, and 81% in one with a narrow gap, so it doesn't compare well with another crystal's in HSE06.", "Of the 2.52 that the ions add to the mean permittivity, 0.52 comes from the vibration at 182 cm⁻¹ (kinetic energy 72% Mn and 28% Te), 0.37 from that at 164 cm⁻¹ (52% In and 46% Te) and 0.34 from that at 314 cm⁻¹ (89% Al and 10% Te). The lowest vibration that adds 0.1 or more is at 53 cm⁻¹ (76% Te and 15% In), and adds 0.29. The polar vibrations' mean frequency, weighted by what each adds and taken over inverse squares, is 109 cm⁻¹.", "The lowest optical vibration's kinetic energy is 76% Te and 15% In, and the highest one's 89% Al and 10% Te.", "With so narrow a gap the electronic permittivity can be far off.", "For comparison, the crystal was relaxed again and calculated wholly in PBEsol, with a U of 3.9 eV on Mn, without dispersion forces. Its volume there is 0.7% smaller. Its gap on the k-mesh is then 1.38 eV. That gives a mean electronic permittivity of 8.61 and a static one of 11.2, with the lowest vibration at 50 cm⁻¹. That relaxation, and any run in PBEsol with phonons or Berry phases, count in this record's times, but not in its values.", "A separate calculation in HSE06, on the structure that is given, and free to go on to a finer k-mesh, gave a mean electronic permittivity of 7.17."]}, "run_times": {"this_property": ["r²SCAN+rVV10 finite-difference Γ-point phonons with their ground state (14 atoms, 40 k-points, spin-polarised): 9.6 min on 16 vCPUs (AMD EPYC).", "r²SCAN+rVV10 single point with Berry-phase polarisation, 43 runs (14 atoms, 60 k-points, spin-polarised): 23 to 40 s each on 16 vCPUs (AMD EPYC), summing to 23 min.", "HSE06 single point (14 atoms, 12 k-points, spin-polarised): 38 s on 16 vCPUs (AMD EPYC).", "HSE06 DFPT permittivity and Born charges with their ground state (14 atoms, 12 k-points, spin-polarised): 32 min on 32 vCPUs (AMD EPYC).", "PBEsol+U single point (14 atoms, 24 k-points, spin-polarised): 19 s on 4 vCPUs (AMD EPYC).", "PBEsol+U single point, 2 runs (14 atoms, 90 k-points, spin-polarised): 19 to 21 s each on 16 vCPUs (AMD EPYC).", "PBEsol+U single point with band energies, 4 runs (14 atoms, 90 k-points, spin-polarised): from 30 s (bands at 22 k-points) to 65 s (bands at 113 k-points) on 16 vCPUs (AMD EPYC), summing to 2.9 min.", "PBEsol+U DFPT permittivity and Born charges with their ground state (14 atoms, 12 k-points, spin-polarised): 97 s on 16 vCPUs (AMD EPYC).", "PBEsol+U DFPT permittivity and Born charges with their ground state (14 atoms, 60 k-points, further k-points of its own for the field's response, spin-polarised): 3.7 min on 16 vCPUs (AMD EPYC).", "PBEsol+U relaxation (14 atoms, 24 k-points, spin-polarised, 5 steps): 13 s on 16 vCPUs (AMD EPYC).", "PBEsol+U DFPT Γ-point phonons, permittivity and Born charges with their ground state (14 atoms, 60 k-points, further k-points of its own for the field's response, spin-polarised): 11 min on 16 vCPUs (AMD EPYC).", "Together these used 31 vCPU-hours."]}}